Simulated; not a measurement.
{"formula": "FeRu4Ir4", "space_group": "I4/mmm", "property": "optical response and colour of a metal", "method": {"name": "r²SCAN", "program": "dft", "known_error": "In our tests on 21 metals, its reflectance near 633 nm missed the measured one by 4 percentage points in the median, but by 19 to 28 in copper, TiN and AuAl₂, and in an earlier test by 38 in VN."}, "notes": ["The spectrum is that of independent particles, without local fields or spin–orbit coupling. The free electrons' damping isn't calculated, but taken as 0.1 eV. The transitions between bands are smeared by 0.1 eV, and their lifetimes, which would smooth peaks and dips, are left out.", "A reflectance is a flat surface's at normal incidence, and the colour is that of its mirror reflection in daylight. They and ε are means over polarisations. The film is free-standing and has that mean ε, and the sunlight is AM1.5G. The sphere is far smaller than the wavelength, and a value for a range is a mean over photon energy.", "These are the figures of the magnetic order that is given, and can change much with that order. The plasma energy and colour can be far off if the moments are false.", "The lowest plasmon is taken as the first energy at which ε₁ rises through zero with an ε₂ under 2, or under 5 if that zero is sharp.", "The remaining notes are on the crystal's structure and ground state.", "r²SCAN puts the magnetic metals Cr, Fe and Co too low in energy beside many of their compounds, so one that has been made can seem unstable, most of all where that element is among its competing phases.", "r²SCAN can give a metal moments that are too large, or that the real one lacks, and can choose the wrong order."], "values": {"unscreened_plasma_energy_of_free_electrons_eV": 5.1, "least_unscreened_plasma_energy_over_polarisations_eV": 4.86, "polarisation_of_plasmon_and_onset": "along c", "lowest_plasmon_eV": null, "interband_onset_eV": null, "reflectance_percent": {"450 nm": 73, "550 nm": 75, "633 nm": 76, "650 nm": 76}, "permittivity_at_633_nm": {"ε1": -25, "ε2": 46}, "interband_ε2": {"0.5 eV": 238, "0.75 eV": 134, "1 eV": 96, "1.25 eV": 76, "1.5 eV": 60, "2 eV": 44, "3 eV": 24, "5 eV": 6.6}, "plasmonic_quality_−ε1/ε2_at_633_nm": 0.55, "colour_CIELAB": {"L*": 89, "a*": 0, "b*": 2, "C*": 2}, "sunlight_absorbed_by_an_opaque_piece_percent": 23, "daylight_through_a_10_nm_film_percent": 8, "width_of_hyperbolic_range_eV": 0.0, "absorption_of_a_small_sphere_in_water_um2_per_um3": {"400 to 700 nm": 6.5, "700 to 1350 nm": 1.8}, "mean_interband_ε2_from_800_to_2500_nm": 109}, "structure": {"cell": {"a": 8.064, "c": 3.795}, "sites": [["Fe", "2a", 0, 0, 0], ["Ru", "8i", 0.338, 0, 0], ["Ir", "8h", 0.3324, 0.3324, 0]], "relaxed_in": "r²SCAN", "starting_structure": "a calculated one from the Alexandria database"}, "ground_state": {"method": "r²SCAN", "program": "dft", "energy_above_hull_meV_per_atom": 83, "magnetic_order": "ferromagnetic"}, "notes_on_the_results": {"notes": ["The free electrons' plasma energy is 5.10 eV (4.9 across c and 5.6 along c). The plasmon is given for light polarised along c, where the crystal conducts best. That polarisation's ε₁ first rises through zero at 9.44 eV, but with an ε₂ of 2.6 that is too damped to count as a plasmon. With such a loss a zero counts only if its width is under a fifth of its energy, and this one's width is 7.78 eV. That polarisation has no plasmon up to 24 eV.", "For light polarised along c, the ε₂ of the transitions between bands is already over 1 at 0.3 eV, the lowest energy that is looked at, so no onset is given.", "The absorption of a small sphere of it in water has no strong, clear peak between 0.5 and 5 eV, but rises to 41 μm² per μm³ by 5 eV. The sphere's plasmon needs ε₁ near −3.5 and a small ε₂."]}, "run_times": {"this_property": ["r²SCAN single point with independent-particle optics (9 atoms, 648 k-points, 161 bands, k·p interpolation between the k-points, spin-polarised): 2.5 min on 4 vCPUs (AMD EPYC)."]}}